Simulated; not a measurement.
{"formula": "Mg5IrPt4", "space_group": "P4/mmm", "property": "orbital make-up of the electronic states", "method": {"name": "r²SCAN, with Löwdin's projections of the states", "program": "our DFT code", "known_error": "In our tests on 61 crystals, our DFT code and VASP agreed within 0.05 eV on a centre and 1 point on a share nine times in ten, but another choice of orbitals often changes a share by 10 to 60% of itself, and typically moves a centre by 0.1 eV, or by 0.3 for an early metal's d and 0.7 for a metal's p."}, "notes": ["Our DFT code projects the states on free atoms' orbitals, made orthogonal by Löwdin's method, and our own script averages over energy, so counts and shares are approximate.", "A shell's centre is the mean energy of the middle 80% of its filled states, over all its element's atoms, and its marks are the means around their 10% and 90% points. Its count includes its share of the bonds, so a formally empty shell has one too.", "Energies are from the Fermi level, and states are counted down to −12 eV. A shell may have gaps between its marks, so its centre is a mean and needn't be a level. Weight in a distant band can pull a mark far out, and the centre too.", "Densities of states are of both spins, and are converged to about 5%, except beside narrow peaks and in dips. Those at the Fermi level are averaged over about 0.1 eV, so beside a steep edge they take in its tail.", "These states are calculated without spin–orbit coupling, which would split Ir 5d and Pt 5d."], "caution": "Some of these results are doubtful; see the notes after them.", "values": {"filled_shells": {"Ir 5d": {"electrons_per_atom": 8.6, "centre_eV": -1.99, "lower_mark_eV": -3.9, "upper_mark_eV": -0.7}, "Pt 5d": {"electrons_per_atom": 9.4, "centre_eV": -3.32, "lower_mark_eV": -4.9, "upper_mark_eV": -1.8}}, "states_at_the_fermi_level_per_eV_per_atom": 0.3, "mean_states_per_eV_per_atom_in_ranges_from_the_fermi_level": {"−1.5 to 0 eV": 0.51, "−0.3 to 0 eV": 0.3, "0 to 0.3 eV": 0.26, "0 to 1.5 eV": 0.27}, "shares_at_the_fermi_level_percent": {"Pt 5d": 35, "Ir 5d": 11, "the rest": 54}, "states_at_the_fermi_level_per_eV_per_atom_of_its_element": {"Ir 5d": 0.33, "Pt 5d": 0.26}}, "structure": {"cell": {"a": 3.162, "c": 15.259}, "sites": [["Mg", "1a", 0, 0, 0], ["Mg", "2g", 0, 0, 0.2015], ["Mg", "2g", 0, 0, 0.4038], ["Ir", "1d", 0.5, 0.5, 0.5], ["Pt", "2h", 0.5, 0.5, 0.1004], ["Pt", "2h", 0.5, 0.5, 0.3012]], "relaxed_in": "r²SCAN", "starting_structure": "a calculated one from the Alexandria database"}, "ground_state": {"method": "r²SCAN", "program": "our DFT code", "energy_above_hull_meV_per_atom": 26, "magnetic_order": "none"}, "notes_on_the_results": {"notes": ["Within 1.5 eV of the Fermi level the density of states, per eV and atom and averaged over about 0.1 eV, is highest (0.73) at −1.20 eV. Within 1.5 eV of the Fermi level it is lowest (0.22) at +0.55 eV.", "The rest of the states lies in shells that aren't named, such as most elements' outer s, or in no orbital, as between the atoms. At the Fermi level it is so large that the named shells are a poor description. Most metals' empty p shells aren't projected on, so their neighbours' counts and shares take in part of that weight."]}, "run_times": {"this_property": ["Our DFT code, r²SCAN single point with density of states (10 atoms, 363 k-points, 2,205-point k-mesh for the density of states): 16 s on 16 vCPUs (AMD EPYC)."]}}